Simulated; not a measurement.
{"formula": "WSeS", "space_group": "P-3m1", "property": "point defect", "of": {"defect": "Se vacancy", "site": ["Se", "2d", "1/3", "2/3", 0.4365]}, "method": {"name": "DD-RSH-CAM supercell at one k-point, with the atoms held where r²SCAN+rVV10 left them after a search in PBEsol, and corrected for its size", "program": "VASP 6.6.1, with our DFT code for the band gap and the permittivities, and pydefect 0.10.1 for the correction", "known_error": "Seven anion vacancies' levels were 0.2 eV from measured ones on average."}, "notes": ["Charges from +2 to −2 were calculated, in a supercell of 108 atoms whose images lie 9.7 Å apart. There, at one mean-value k-point, away from Γ, VASP relaxed ten defect structures with PBEsol, and then, with r²SCAN+rVV10, the best at each charge that the defect held. A relaxation stops, often at its first step in the second functional, once it is predicted to gain under 4 meV more in the first or 8 meV in the second, and that gain is counted. One that runs out of steps may have up to 50 meV left. The size correction (after Kumagai and Oba) uses a static permittivity taken as 5.9 to 14.1 by axis. In our DFT code's perturbation theory with r²SCAN a polar vibration is too near zero in frequency to fix the permittivity, and that vibration is taken as real and very soft. Of two sites it is on the one that is lowest at a charge of +2, by 0.01 eV in PBEsol. Its other charges were started only there, and on another site its levels may differ.", "The remaining notes are on the crystal's structure and ground state.", "With spin–orbit coupling a gap in r²SCAN+rVV10 is usually too narrow, so it needn't be nearer the real one than the gap without."], "caution": "Some of these results are doubtful; see the notes after them.", "values": {"stable_charges": null, "transition_levels": null}, "structure": {"cell": {"a": 3.232, "c": 25.659}, "sites": [["W", "2d", "1/3", "2/3", 0.1207], ["W", "2d", "1/3", "2/3", 0.6293], ["Se", "2d", "1/3", "2/3", 0.3048], ["Se", "2d", "1/3", "2/3", 0.4365], ["S", "2d", "1/3", "2/3", 0.8191], ["S", "2d", "1/3", "2/3", 0.9393]], "relaxed_in": "r²SCAN+rVV10", "starting_structure": "a calculated one from the Alexandria database"}, "ground_state": {"method": "r²SCAN+rVV10", "program": "our DFT code", "energy_above_hull_meV_per_atom": 13, "magnetic_order": "none"}, "notes_on_the_results": {"notes": ["VASP then ran DD-RSH-CAM on three of the defect's structures and on the perfect cell, with the atoms held. Those are the states that were stable in r²SCAN or might become so, and the hybrid hasn't tested any other charge. The valence-band top is the perfect cell's highest level, moved by r²SCAN's step from its k-point to the true top, and the gap of 1.2 eV is DD-RSH-CAM's by our DFT code. These values leave out spin–orbit coupling, which narrows the ground state's gap by 0.11 eV. DD-RSH-CAM's share of exact exchange falls from 100% at short range to 9% at long range, which is the inverse of the crystal's electronic permittivity, and is half way between at 0.4 Å. Where a band edge is made of d levels whose shell isn't full, DD-RSH-CAM's gap can be far too wide: by 1 to 3 eV in the monoxides from MnO to NiO (Liu et al., 2020, J. Phys.: Condens. Matter 32, 015502). In our tests it is 0.7 eV too wide in TiO₂, whose shell is empty, and in LiCoO₂, whose cobalt has no moment, it is 6.5 eV where HSE06 gives 4.2.", "Its levels in DD-RSH-CAM aren't settled, since not every run finished soundly.", "Counting from the valence-band top, the study from r²SCAN+rVV10's energies, in HSE06's gap of 1.2 eV, has (0/−2) at 1.12 eV. That puts (0/−2) 0.06 eV below HSE06's conduction-band bottom.", "These further numbers aren't settled. By DD-RSH-CAM's own states, at 0 and −1, the charge is 0 throughout the gap.", "The remaining notes are on the crystal's structure and ground state.", "At its size, the gap in r²SCAN+rVV10 is typically 20 to 40% too narrow, by our tests, and can be under half the real one."]}, "run_times": {"this_property": ["Our DFT code, r²SCAN DFPT permittivity and Born charges with their ground state (12 atoms, 144 k-points, further k-points of its own for the field's response): 28 s on 16 vCPUs (AMD EPYC).", "Our DFT code, RPA@r²SCAN dielectric matrix at one q-point with its ground state (12 atoms, 9 k-points, 968 empty bands, 150 eV screening cutoff): 29 s on 16 vCPUs (AMD EPYC).", "Our DFT code, DD-RSH-CAM single point, 2 runs (12 atoms, 144 k-points): 2.0 to 2.5 min each on 16 vCPUs (AMD EPYC).", "Our DFT code, DD-RSH-CAM's screened stand-in single point with band energies (12 atoms, 144 k-points, bands at 1 k-point): 2.9 min on 16 vCPUs (AMD EPYC).", "Our DFT code, r²SCAN single point, 2 runs (12 atoms): 7 s (49 k-points) and 13 s (225 k-points) on 4 vCPUs (AMD EPYC).", "Our DFT code, r²SCAN single point with band energies (12 atoms, 144 k-points, bands at 122 k-points): 13 s on 16 vCPUs (AMD EPYC).", "Our DFT code, r²SCAN single point with band energies, 2 runs (12 atoms, 144 k-points): 8 s (bands at 4 k-points) and 9 s (bands at 21 k-points) on 4 vCPUs (AMD EPYC).", "Our DFT code, HSE06 single point with band energies (12 atoms, 144 k-points, bands at 2 k-points): 3.6 min on 16 vCPUs (AMD EPYC).", "Our DFT code, HSE06 single point (12 atoms, 144 k-points): 96 s on 16 vCPUs (AMD EPYC).", "Our DFT code, r²SCAN DFPT Γ-point phonons, permittivity and Born charges with their ground state (12 atoms, 144 k-points, further k-points of its own for the field's response): 68 s on 16 vCPUs (AMD EPYC).", "pydefect, finite-size charge corrections, 11 runs: 2 to 3 s each on 4 vCPUs, summing to 27 s.", "Its runs, timed or not, include those on the perfect crystal, and the semilocal search for the defect's structures."]}}